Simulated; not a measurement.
{"series": "Ions by the loss of Et from MoEtClₙ, in the gas", "what_changes": "the number of Cl ligands, n", "about": "These values are gathered from the members' own records, and the series may have further members that aren't given here. A pair of members is compared in the methods that have both. The methods disagree on it if two put it in opposite orders, each by more than any stated margin, and it's otherwise too close to tell if one is within that margin. Signs are counted likewise. A percentage is null where the mean size is within the margin. Agreement between methods doesn't show that they're right.", "quantities": [{"quantity": "the threshold at 0 K of dissociative attachment, with the electron on what is lost, in eV", "methods_and_checks": ["A threshold is the least energy that an electron has to bring for the parts at rest, with no barrier or resonance calculated, and a negative one means that the step gives out energy. Single points in PySCF, in a triple-zeta basis with diffuse functions (quadruple zeta for CCSD(T)), on ωB97X-D3(BJ) structures, with a shared spin–orbit shift and, unless the value is vertical, zero-point energy. A member may never have been made. Each ion has the lowest form that any start reached. Other isomers weren't searched for, and may lie lower. Thresholds of attachment aren't checked against measurements."], "members": [{"member": "e⁻ + MoEt → Mo + C2H5⁻", "ωB97M-V": 2.07, "PBE0-D3(BJ)": 2.21, "r²SCAN-D4": 2.18, "B2GP-PLYP-D3(BJ)": 2.26, "CCSD(T)": 2.08}, {"member": "e⁻ + MoEtCl → MoCl + C2H5⁻", "note": "MoEtCl has 1 further Mo–H contact at a bonding distance (2.01 Å).", "ωB97M-V": 2.71, "PBE0-D3(BJ)": 2.84, "r²SCAN-D4": 2.81, "B2GP-PLYP-D3(BJ)": 2.87, "CCSD(T)": 2.78}, {"member": "e⁻ + MoEtCl3 → MoCl3 + C2H5⁻", "ωB97M-V": 2.37, "PBE0-D3(BJ)": 2.56, "r²SCAN-D4": 2.64, "B2GP-PLYP-D3(BJ)": 2.63, "CCSD(T)": 2.43}, {"member": "e⁻ + MoEtCl4 → MoCl4 + C2H5⁻", "ωB97M-V": 1.12, "PBE0-D3(BJ)": 1.29, "r²SCAN-D4": 1.31, "B2GP-PLYP-D3(BJ)": 1.41, "CCSD(T)": 1.3}], "agreement": {"margin": 0.05, "all methods": {"on_each_member's_sign": {"agree": 4, "disagree": 0}, "on_each_pair's_order": {"agree": 6, "disagree": 0}}, "PBE0-D3(BJ) against ωB97M-V": {"on_each_member's_sign": {"agree": 4, "disagree": 0}, "on_each_pair's_order": {"agree": 6, "disagree": 0}, "mean_difference": 0.157, "mean_absolute_difference_as_percent_of_the_mean_size": 7.6, "mean_absolute_difference_in_changes_between_members_as_percent_of_their_mean_size": 4.1}, "r²SCAN-D4 against ωB97M-V": {"on_each_member's_sign": {"agree": 4, "disagree": 0}, "on_each_pair's_order": {"agree": 6, "disagree": 0}, "mean_difference": 0.168, "mean_absolute_difference_as_percent_of_the_mean_size": 8.1, "mean_absolute_difference_in_changes_between_members_as_percent_of_their_mean_size": 11.6}, "B2GP-PLYP-D3(BJ) against ωB97M-V": {"on_each_member's_sign": {"agree": 4, "disagree": 0}, "on_each_pair's_order": {"agree": 6, "disagree": 0}, "mean_difference": 0.225, "mean_absolute_difference_as_percent_of_the_mean_size": 10.9, "mean_absolute_difference_in_changes_between_members_as_percent_of_their_mean_size": 9.1}, "CCSD(T) against ωB97M-V": {"on_each_member's_sign": {"agree": 4, "disagree": 0}, "on_each_pair's_order": {"agree": 6, "disagree": 0}, "mean_difference": 0.08, "mean_absolute_difference_as_percent_of_the_mean_size": 3.9, "mean_absolute_difference_in_changes_between_members_as_percent_of_their_mean_size": 10.3}}}, {"quantity": "the threshold at 0 K of dissociative ionisation, in eV", "methods_and_checks": ["A threshold is the least energy that an electron has to bring for the parts at rest, with no barrier or resonance calculated, and a negative one means that the step gives out energy. Single points in PySCF, in a triple-zeta basis with diffuse functions (quadruple zeta for CCSD(T)), on ωB97X-D3(BJ) structures, with a shared spin–orbit shift and, unless the value is vertical, zero-point energy. A member may never have been made. Each ion has the lowest form that any start reached. Other isomers weren't searched for, and may lie lower. The check that follows covers only the members that are marked as within it. On 16 measured thresholds of dissociative ionisation (of halomethanes, three hydrides and three carbonyls), ωB97M-V is off by a mean of 0.25 eV (2.1%), which passes the limit of 3% that was set beforehand, as do its trends."], "members": [{"member": "e⁻ + MoEt → Mo⁺ + C2H5 + 2 e⁻", "ωB97M-V": 8.74, "PBE0-D3(BJ)": 9.01, "r²SCAN-D4": 9.21, "B2GP-PLYP-D3(BJ)": 8.89, "CCSD(T)": 8.94}, {"member": "e⁻ + MoEtCl → MoCl⁺ + C2H5 + 2 e⁻", "note": "MoEtCl has 1 further Mo–H contact at a bonding distance (2.01 Å).", "ωB97M-V": 10.46, "PBE0-D3(BJ)": 10.59, "r²SCAN-D4": 10.68, "B2GP-PLYP-D3(BJ)": 10.56, "CCSD(T)": 10.7}, {"member": "e⁻ + MoEtCl3 → MoCl3⁺ + C2H5 + 2 e⁻", "ωB97M-V": 11.23, "PBE0-D3(BJ)": 11.14, "r²SCAN-D4": 10.97, "B2GP-PLYP-D3(BJ)": 11.15, "CCSD(T)": 11.19}, {"member": "e⁻ + MoEtCl4 → MoCl4⁺ + C2H5 + 2 e⁻", "ωB97M-V": 9.85, "PBE0-D3(BJ)": 9.71, "r²SCAN-D4": 9.49, "B2GP-PLYP-D3(BJ)": 9.67, "CCSD(T)": 9.87}], "agreement": {"margin": 0.05, "all methods": {"on_each_member's_sign": {"agree": 4, "disagree": 0}, "on_each_pair's_order": {"agree": 6, "disagree": 0}}, "PBE0-D3(BJ) against ωB97M-V": {"on_each_member's_sign": {"agree": 4, "disagree": 0}, "on_each_pair's_order": {"agree": 6, "disagree": 0}, "mean_difference": 0.0425, "mean_absolute_difference_as_percent_of_the_mean_size": 1.6, "mean_absolute_difference_in_changes_between_members_as_percent_of_their_mean_size": 17.9}, "r²SCAN-D4 against ωB97M-V": {"on_each_member's_sign": {"agree": 4, "disagree": 0}, "on_each_pair's_order": {"agree": 6, "disagree": 0}, "mean_difference": 0.0175, "mean_absolute_difference_as_percent_of_the_mean_size": 3.3, "mean_absolute_difference_in_changes_between_members_as_percent_of_their_mean_size": 36.8}, "B2GP-PLYP-D3(BJ) against ωB97M-V": {"on_each_member's_sign": {"agree": 4, "disagree": 0}, "on_each_pair's_order": {"agree": 6, "disagree": 0}, "mean_difference": -0.0025, "mean_absolute_difference_as_percent_of_the_mean_size": 1.3, "mean_absolute_difference_in_changes_between_members_as_percent_of_their_mean_size": 14.5}, "CCSD(T) against ωB97M-V": {"on_each_member's_sign": {"agree": 4, "disagree": 0}, "on_each_pair's_order": {"agree": 6, "disagree": 0}, "mean_difference": 0.105, "mean_absolute_difference_as_percent_of_the_mean_size": 1.2, "mean_absolute_difference_in_changes_between_members_as_percent_of_their_mean_size": 12.6}}}, {"quantity": "the threshold at 0 K of dissociative attachment, with the electron on what remains, in eV", "methods_and_checks": ["A threshold is the least energy that an electron has to bring for the parts at rest, with no barrier or resonance calculated, and a negative one means that the step gives out energy. Single points in PySCF, in a triple-zeta basis with diffuse functions (quadruple zeta for CCSD(T)), on ωB97X-D3(BJ) structures, with a shared spin–orbit shift and, unless the value is vertical, zero-point energy. A member may never have been made. Each ion has the lowest form that any start reached. Other isomers weren't searched for, and may lie lower. Thresholds of attachment aren't checked against measurements."], "members": [{"member": "e⁻ + MoEt → Mo⁻ + C2H5", "ωB97M-V": 1.21, "PBE0-D3(BJ)": 1.47, "r²SCAN-D4": 1.41, "B2GP-PLYP-D3(BJ)": 1.35, "CCSD(T)": 1.15}, {"member": "e⁻ + MoEtCl → MoCl⁻ + C2H5", "note": "MoEtCl has 1 further Mo–H contact at a bonding distance (2.01 Å). The quintet of MoCl⁻ lies too close to its septet to be sure of its spin.", "ωB97M-V": 1.34, "PBE0-D3(BJ)": 1.31, "r²SCAN-D4": 1.2, "B2GP-PLYP-D3(BJ)": 1.45, "CCSD(T)": 1.33}, {"member": "e⁻ + MoEtCl3 → MoCl3⁻ + C2H5", "ωB97M-V": -0.39, "PBE0-D3(BJ)": -0.23, "r²SCAN-D4": -0.11, "B2GP-PLYP-D3(BJ)": -0.11, "CCSD(T)": -0.28}, {"member": "e⁻ + MoEtCl4 → MoCl4⁻ + C2H5", "note": "CCSD(T) is unsure, since its triples move it by 0.73 eV for this value.", "ωB97M-V": -2.04, "PBE0-D3(BJ)": -1.79, "r²SCAN-D4": -1.63, "B2GP-PLYP-D3(BJ)": -1.6, "CCSD(T)": -1.76}], "agreement": {"margin": 0.05, "all methods": {"on_each_member's_sign": {"agree": 4, "disagree": 0}, "on_each_pair's_order": {"agree": 5, "disagree": 1}}, "PBE0-D3(BJ) against ωB97M-V": {"on_each_member's_sign": {"agree": 4, "disagree": 0}, "on_each_pair's_order": {"agree": 5, "disagree": 1}, "mean_difference": 0.16, "mean_absolute_difference_as_percent_of_the_mean_size": 14.1, "mean_absolute_difference_in_changes_between_members_as_percent_of_their_mean_size": 8.2}, "r²SCAN-D4 against ωB97M-V": {"on_each_member's_sign": {"agree": 4, "disagree": 0}, "on_each_pair's_order": {"agree": 5, "disagree": 1}, "mean_difference": 0.188, "mean_absolute_difference_as_percent_of_the_mean_size": 20.7, "mean_absolute_difference_in_changes_between_members_as_percent_of_their_mean_size": 14.7}, "B2GP-PLYP-D3(BJ) against ωB97M-V": {"on_each_member's_sign": {"agree": 4, "disagree": 0}, "on_each_pair's_order": {"agree": 6, "disagree": 0}, "mean_difference": 0.242, "mean_absolute_difference_as_percent_of_the_mean_size": 19.5, "mean_absolute_difference_in_changes_between_members_as_percent_of_their_mean_size": 9.6}, "CCSD(T) against ωB97M-V": {"on_each_member's_sign": {"agree": 4, "disagree": 0}, "on_each_pair's_order": {"agree": 6, "disagree": 0}, "mean_difference": 0.08, "mean_absolute_difference_as_percent_of_the_mean_size": 9.2, "mean_absolute_difference_in_changes_between_members_as_percent_of_their_mean_size": 9.7}}}]}